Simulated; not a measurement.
{"formula": "Bi6GeSe10", "space_group": "R-3m", "property": "Seebeck coefficient against doping and temperature", "of": {"carriers": "holes"}, "method": {"name": "Boltzmann equation at a constant relaxation time, on r²SCAN's bands with spin–orbit coupling and without rVV10", "program": "The DFT code and BoltzTraP2 26.3.1", "known_error": "In our tests on six undoped semimetals at 300 K, it had the wrong sign in four, and missed the measured coefficients by 9 to 177 μV/K. In later tests with the DFT code on ScAs and WSi₂, whose bands overlap by over 1 eV, it had the right signs, and missed their small coefficients by up to 7 μV/K. In our tests on 18 doped crystals with gaps under 1 eV in r²SCAN, it missed 76 measured coefficients by 24 μV/K in the median, and nine in ten by under 100. Our checks add no k-points between the lines that a note describes, so a value can occasionally be off by several times what they show, above all where many bands cross near an edge, as in a supercell."}, "notes": ["The undoped values hang on the gap, and the coefficient above all on the assumption that electrons and holes have the same relaxation time.", "Each mass is that of one parabolic band with as many holes and the same conductivity or Seebeck coefficient. Those are of the holes alone, and count the undoped crystal's own among them.", "The values without an axis are for grains of all orientations side by side.", "While one sign of carrier conducts, the coefficient depends on how the relaxation time changes with energy, and not on its length. The second set of values has scattering in proportion to the density of states, which in doped crystals missed measurements by more, nearly always falling short, and sometimes had the wrong sign.", "The highest power factor is sought among the dopings of 10¹⁷ to 10²¹ per cm³ that give the coefficient the carriers' own sign, and leave the Fermi level within 0.5 eV of the gap.", "Doping only moves the Fermi level in the static crystal's bands, which is crude at 10²¹ per cm³. Phonon drag and polarons are left out, and whether the crystal can be so doped or so heated isn't calculated.", "The remaining notes are on the crystal's structure and ground state.", "The ground state's band edges weren't searched for again with spin–orbit coupling, so its gap with that may be too wide. The ground state's two gaps alone don't show whether spin–orbit coupling has inverted the bands.", "Without spin–orbit coupling, the gap in r²SCAN+rVV10 of a compound of Pb, Bi or Po can be far wider than the real one, as it is in PbTe and Bi₂Te₃.", "With spin–orbit coupling a gap in r²SCAN+rVV10 is usually too narrow, unless the bands are inverted, so it needn't be nearer the real one than the gap without."], "caution": "Some of these results are doubtful; see the notes after them.", "structure": {"cell": {"a": 4.123, "c": 97.744}, "sites": [["Ge", "3a", 0, 0, 0], ["Bi", "6c", 0, 0, 0.2367], ["Bi", "6c", 0, 0, 0.2974], ["Bi", "6c", 0, 0, 0.4697], ["Se", "6c", 0, 0, 0.0519], ["Se", "6c", 0, 0, 0.1165], ["Se", "6c", 0, 0, 0.181], ["Se", "6c", 0, 0, 0.3492], ["Se", "6c", 0, 0, 0.4139]], "relaxed_in": "r²SCAN+rVV10", "starting_structure": "a guess, made by putting other elements into a known structure and scaling its cell"}, "values": {"net_doping_per_cm3": [1e+18, 1e+19, 1e+20, 1e+21], "seebeck_coefficient_microvolt_per_K": {"300 K": [186, 155, 148, 45], "600 K": [-44, 152, 222, 92], "900 K": [null, null, 213, 126]}, "seebeck_coefficient_with_scattering_by_density_of_states_microvolt_per_K": {"300 K": [55, 49, -41, -8], "600 K": [-96, -53, 6, -23], "900 K": [-78, -82, -49, -27]}, "seebeck_coefficient_by_axis_microvolt_per_K": {"a": {"300 K": [189, 154, 143, 46], "600 K": [-56, 140, 217, 90], "900 K": [-77, -36, 203, 123]}, "c": {"300 K": [null, null, null, null], "600 K": [null, null, null, null], "900 K": [null, null, null, null]}}, "conductivity_over_relaxation_time_1e18_per_ohm_m_s": {"300 K": [0.13, 0.76, 4.5, 25], "600 K": [0.67, 0.7, 3.4, null], "900 K": [1.9, 1.8, 2.8, null]}, "conductivity_over_relaxation_time_by_axis_1e18_per_ohm_m_s": {"a": {"300 K": [0.18, 1.1, 6.0, 34], "600 K": [0.96, 0.98, 4.6, 27], "900 K": [2.8, 2.6, 3.8, 22]}, "c": {"300 K": [0.028, null, null, null], "600 K": [null, null, null, null], "900 K": [null, null, null, null]}}, "undoped_seebeck_coefficient_microvolt_per_K": {"300 K": -73, "600 K": -67, "900 K": null}, "undoped_seebeck_coefficient_with_scattering_by_density_of_states_microvolt_per_K": {"300 K": -106, "600 K": -97, "900 K": -78}, "undoped_seebeck_coefficient_by_axis_microvolt_per_K": {"a": {"300 K": -76, "600 K": -77, "900 K": -81}, "c": {"300 K": null, "600 K": null, "900 K": null}}, "undoped_conductivity_over_relaxation_time_1e18_per_ohm_m_s": {"300 K": 0.097, "600 K": 0.7, "900 K": 2.0}, "undoped_conductivity_over_relaxation_time_by_axis_1e18_per_ohm_m_s": {"a": {"300 K": 0.14, "600 K": 1.0, "900 K": 2.8}, "c": {"300 K": 0.021, "600 K": null, "900 K": null}}, "undoped_carriers_of_each_sign_per_cm3": {"300 K": 3.3e+17, "600 K": 4.2e+18, "900 K": 1.8e+19}, "fermi_level_below_the_valence_band_top_eV": {"300 K": [-0.01, 0.06, 0.16, 0.29], "600 K": [-0.07, -0.02, 0.1, 0.26], "900 K": [-0.12, -0.1, 0.02, 0.23]}, "conductivity_mass_in_electron_masses": {"300 K": [0.28, 0.37, 0.63, 1.1], "600 K": [0.64, 0.67, 0.84, null], "900 K": [1.1, 1.1, 1.2, null]}, "seebeck_mass_in_electron_masses": {"300 K": [0.22, 0.3, 1.3, 1.5], "600 K": [0.8, 0.86, 1.3, 1.6], "900 K": [null, null, 1.4, 1.6]}, "highest_power_factor_over_relaxation_time_1e10_W_per_m_K2_s": {"300 K": 14, "600 K": null, "900 K": null}, "doping_at_that_power_factor_per_cm3": {"300 K": 3e+20, "600 K": null, "900 K": null}, "seebeck_coefficient_at_that_power_factor_microvolt_per_K": {"300 K": 118, "600 K": null, "900 K": null}, "gap_of_these_bands_eV": 0.08}, "ground_state": {"method": "r²SCAN+rVV10", "program": "dft", "energy_above_hull_meV_per_atom": 12, "magnetic_order": "none"}, "notes_on_the_results": {"notes": ["The undoped crystal's own electrons and holes change the coefficient by 10 μV/K or more up to 10¹⁸ per cm³ at 300 K, up to 10¹⁹ at 600 K and up to 10²⁰ at 900 K, and the second set's often at heavier doping and lower temperature too. Those values, of which some even have their sign reversed, hang on the gap, and on giving electrons and holes the same relaxation time. r²SCAN usually makes a gap too narrow. HSE06 gives these bands a gap of 0.18 eV.", "The bands have a gap of 0.08 eV, against a gap of 0.67 eV without spin–orbit coupling. A narrow gap or an overlap can change much with the method, and these results with it.", "The sums count the calculated bands' states within 1.2 eV of the band edges, with BoltzTraP2's limit on the Fermi function's argument (fd._FD_XMAX) set to 60. For the second set, our script finds the mean squared velocity at each energy in bins of 0.005 meV, on up to eight randomly shifted k-meshes.", "BoltzTraP2 interpolated the bands from 472 k-points that symmetry leaves distinct, and misses further points near the edges by about 2 meV. The crystal's lattice planes lie up to 32.6 Å apart, so each k-point near a band edge was put on a line of 16 across the zone, at right angles to those planes. As a check, the sums were repeated with lines of half as many, and with a Fourier series that is smoother from one line to the next, and on a coarser mesh of the interpolated bands, each time with other random shifts. That changes the given tables of Seebeck coefficients and conductivities by 5% or less, with a coefficient's size taken as at least 86 μV/K and at most 500. Any that it changes by over 5%, or doesn't give, is null, as is an axis's coefficient wherever its conductivity is. So is any mass or power factor that rests on one, or itself changes by over 10%, or whose best doping isn't settled."]}, "run_times": {"this_property": ["r²SCAN single point, 2 runs (17 atoms): 14 s (49 k-points) and 22 s (100 k-points) on 4 vCPUs (AMD EPYC).", "r²SCAN single point with band energies (17 atoms, 64 k-points, bands at 48 k-points): 14 s on 16 vCPUs (AMD EPYC).", "r²SCAN single point with band energies (17 atoms, 64 k-points, bands at 3 k-points): 16 s on 4 vCPUs (AMD EPYC).", "r²SCAN+SOC single point with band energies, 4 runs (17 atoms, 49 k-points): from 25 s (bands at 8 k-points) to 58 s (bands at 51 k-points) on 16 vCPUs, summing to 2.9 min.", "r²SCAN+SOC single point with band energies, 3 runs (17 atoms, 49 k-points): from 2.1 min to 4.6 min (both of those: bands at 136 k-points) on 16 vCPUs (Intel Xeon), summing to 11 min.", "BoltzTraP2, band interpolation and Boltzmann transport, 4 runs (17 atoms, 14 bands): from 17 s (240 irreducible k-points) to 93 s (472 irreducible k-points) on 4 vCPUs (AMD EPYC), summing to 4.4 min.", "Together these used 4.1 vCPU-hours."]}}